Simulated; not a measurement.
{"material": "amorphous Nb₁₉Ti₁₂Ta₆Te₆₃ oxide", "family": "optical oxide films and glasses", "design": {"base": "Te", "second": "Ti", "second_percent": 12, "third": "Ta", "third_percent": 6, "fourth": "Nb", "fourth_percent": 19}, "nominal_atomic_percent": {"Nb": 6.08, "O": 68.0, "Ta": 1.92, "Te": 20.16, "Ti": 3.84}, "method": "One cell of this glass, which learned potentials quenched from the melt and DFT then relaxed. One cell's values scatter about the glass's. Springs kept the hot anions from pairing. So fast a quench leaves more disorder than a real glass has, and the composition may really crystallise or unmix. VASP then calculated the cells in r²SCAN+rVV10 at one k-point, without spin. A cell counts as relaxed if no force is over 0.15 eV/Å. A learned potential proposes how the ions follow a strain or a field, and directions in which it slides are pinned. That can leave one cell's modulus a fifth too high. The moduli are Voigt's averages, an upper bound. Neighbours are counted within 1.32 times the cation's usual distance to its three nearest anions, and their means are over the cations. The mean bond length averages each kind of bond's median. The formation energy is from the elements' crystals and molecules, whose runs had their own cutoff and k-meshes, with no correction. The electrons' responses are plain r²SCAN's. The spectrum is of independent electrons on a finer mesh, with the empty bands raised by HSE06's shift. Tauc's line is fitted where α is 30,000 to 200,000 per cm, and no gap is given where it ends well below the cells' lowest transitions. The index is at 633 nm, from ε∞ in a finite field, with that spectrum's dispersion.", "check_against_measurements": {"summary": "Against measurements on dense films and bulk glasses of oxides and oxynitrides, this method's mean error, and its root-mean-square error in a change, were: density 1% low and 5% (45 cases); Young's modulus 18% low and 21% (29 cases); index 1% high and 3% (34 cases); dielectric constant κ 3% low and 37% (76 cases); Tauc gap 13% low and 23% (31 cases, and 1 with no value). Over amorphous materials of all sorts, they were 1% high and 2% for 50 bond lengths, and 1% high and 13% for 53 coordination numbers. No formation energy or thermal conductivity was compared.", "properties": {"density": {"bar": "met", "least_change_taken_as_resolved": "12%"}, "Young's modulus": {"bar": "missed, with an error in a change of 21% (23% among films), against a bar of 11% and 64% for predicting no change", "least_change_taken_as_resolved": "26%"}, "refractive index": {"bar": "missed, with an error in a change of 4.1% among films, against a bar of 3.5% and 19% for predicting no change", "least_change_taken_as_resolved": "7%"}, "dielectric constant κ": {"bar": "missed, with an error in a change of 37% (45% among films), against a bar of 15% and 90% for predicting no change", "least_change_taken_as_resolved": "57%"}, "Tauc gap": {"bar": "missed, with an error in a change of 23%, against a bar of 9% and 39% for predicting no change", "least_change_taken_as_resolved": "26%"}, "mean bond length": {"bar": "missed, with an error in a change of 2.7% among films, against a bar of 2% and 22% for predicting no change", "least_change_taken_as_resolved": "4%"}, "mean coordination number": {"bar": "missed, with an error in a change of 13% (15% among films), against a bar of 10% and 69% for predicting no change", "least_change_taken_as_resolved": "17%"}}}, "atoms_in_the_cell": {"Nb": 6, "O": 68, "Ta": 2, "Te": 20, "Ti": 4}, "density_g_per_cm3": 5.324, "youngs_modulus_gpa": 51.368, "mean_coordination": 4.469, "mean_bond_length_angstrom": 1.958, "formation_energy_ev_per_atom": -1.862, "bulk_modulus_gpa": 40.343, "shear_modulus_gpa": 19.944, "failures": [], "structure_from_the_learned_potential": {"cubic_cell_side_angstrom": 11.318, "positions_angstrom": {"Nb": [[11.108, 2.91, 8.956], [4.976, 8.793, 0.251], [6.196, 5.946, 4.016], [11.16, 7.726, 5.298], [0.737, 2.254, 3.511], [7.308, 11.038, 6.97]], "O": [[1.491, 9.298, 9.635], [7.356, 1.014, 0.698], [4.567, 5.464, 0.569], [0.776, 8.809, 3.736], [4.361, 4.433, 8.384], [6.406, 7.297, 11.09], [7.153, 9.507, 1.623], [5.875, 9.485, 9.918], [3.456, 10.139, 7.765], [8.536, 5.5, 0.399], [1.404, 9.549, 1.098], [1.196, 8.832, 6.816], [4.513, 5.278, 3.698], [4.684, 10.316, 1.28], [10.582, 4.368, 10.362], [2.575, 6.805, 2.279], [3.587, 7.375, 5.157], [9.341, 0.298, 6.907], [2.904, 1.429, 7.606], [6.673, 4.904, 9.777], [2.725, 1.666, 2.757], [3.242, 2.484, 0.091], [6.374, 3.432, 0.65], [9.089, 3.056, 8.22], [5.294, 5.662, 6.126], [1.425, 1.28, 5.193], [7.974, 5.612, 7.346], [10.73, 6.998, 1.669], [9.116, 2.897, 0.966], [9.698, 7.14, 4.223], [10.232, 2.414, 3.898], [3.594, 9.336, 3.61], [6.754, 3.453, 7.155], [8.295, 0.658, 2.844], [10.374, 9.543, 5.623], [9.581, 9.442, 2.63], [10.621, 8.606, 10.912], [10.044, 9.482, 8.432], [1.247, 6.636, 4.845], [3.703, 0.027, 10.191], [0.489, 0.212, 3.109], [3.431, 8.131, 10.916], [7.171, 9.304, 7.551], [10.474, 6.995, 6.878], [7.582, 0.593, 8.716], [2.553, 6.031, 7.332], [7.944, 1.997, 5.369], [1.391, 3.765, 4.208], [0.303, 2.105, 7.398], [5.448, 1.898, 2.787], [5.535, 0.334, 7.017], [5.276, 1.809, 9.39], [7.456, 4.755, 4.747], [6.418, 7.825, 4.225], [0.887, 1.746, 10.149], [3.864, 2.546, 5.225], [8.539, 10.218, 10.716], [10.363, 11.025, 0.957], [5.844, 7.091, 8.387], [5.126, 7.88, 1.989], [0.711, 2.652, 1.505], [6.802, 5.645, 2.285], [0.817, 6.682, 9.194], [9.822, 1.576, 9.946], [10.919, 4.618, 7.815], [1.747, 3.743, 8.903], [7.591, 10.789, 5.129], [1.834, 5.17, 0.194]], "Ta": [[6.121, 5.154, 7.943], [6.508, 5.39, 0.316]], "Te": [[9.142, 0.726, 4.603], [7.386, 2.457, 2.027], [3.415, 5.545, 5.6], [5.536, 9.338, 3.15], [10.94, 10.534, 7.116], [2.751, 5.27, 9.144], [3.003, 5.026, 1.611], [8.416, 3.918, 6.266], [9.145, 7.575, 2.423], [10.376, 6.214, 8.615], [2.084, 2.613, 6.367], [10.378, 10.437, 10.312], [1.196, 8.052, 11.205], [4.121, 1.186, 3.915], [8.036, 2.174, 9.581], [7.115, 8.222, 9.226], [10.11, 4.513, 0.866], [2.526, 8.563, 8.141], [4.813, 1.28, 11.137], [1.682, 1.372, 0.473]], "Ti": [[8.37, 10.755, 1.281], [2.447, 7.914, 3.723], [4.199, 0.448, 8.303], [0.118, 10.042, 2.357]]}}, "structure_relaxed_by_dft": {"cubic_cell_side_angstrom": 11.401, "positions_angstrom": {"Nb": [[11.171, 2.945, 9.028], [5.019, 8.9, 0.226], [6.239, 5.943, 4.054], [11.247, 7.803, 5.355], [0.762, 2.287, 3.524], [7.383, 11.084, 7.056]], "O": [[1.525, 9.345, 9.678], [7.444, 1.02, 0.725], [4.61, 5.495, 0.618], [0.779, 8.873, 3.762], [4.377, 4.482, 8.453], [6.45, 7.342, 11.157], [7.233, 9.605, 1.636], [5.928, 9.506, 9.958], [3.399, 10.266, 7.81], [8.577, 5.544, 0.397], [1.441, 9.597, 1.101], [1.214, 8.883, 6.873], [4.549, 5.3, 3.734], [4.734, 10.418, 1.228], [10.612, 4.391, 10.439], [2.605, 6.83, 2.318], [3.601, 7.4, 5.176], [9.383, 0.238, 7.042], [2.939, 1.48, 7.635], [6.665, 4.957, 9.859], [2.742, 1.674, 2.799], [3.248, 2.418, 0.093], [6.466, 3.47, 0.66], [9.158, 3.035, 8.246], [5.299, 5.685, 6.186], [1.4, 1.35, 5.227], [8.02, 5.637, 7.424], [10.746, 7.016, 1.698], [9.171, 2.951, 0.977], [9.781, 7.24, 4.262], [10.314, 2.383, 3.896], [3.646, 9.346, 3.617], [6.816, 3.491, 7.222], [8.404, 0.642, 2.889], [10.462, 9.61, 5.702], [9.668, 9.498, 2.62], [10.774, 8.682, 11.001], [10.14, 9.512, 8.515], [1.259, 6.721, 4.883], [3.767, 11.376, 10.233], [0.489, 0.2, 3.101], [3.453, 8.214, 10.998], [7.27, 9.349, 7.642], [10.592, 7.001, 6.916], [7.596, 0.62, 8.809], [2.599, 6.062, 7.37], [8.045, 2.054, 5.408], [1.329, 3.848, 4.148], [0.32, 2.126, 7.473], [5.466, 1.996, 2.8], [5.579, 0.294, 7.114], [5.229, 1.846, 9.441], [7.5, 4.784, 4.822], [6.405, 7.845, 4.242], [0.88, 1.818, 10.244], [3.843, 2.588, 5.241], [8.634, 10.267, 10.818], [10.474, 11.09, 0.942], [5.915, 7.129, 8.433], [5.191, 7.965, 1.957], [0.73, 2.653, 1.498], [6.844, 5.677, 2.312], [0.838, 6.717, 9.234], [9.88, 1.605, 10.005], [10.964, 4.654, 7.903], [1.746, 3.793, 8.941], [7.626, 10.929, 5.216], [1.875, 5.207, 0.214]], "Ta": [[6.144, 5.178, 8.01], [6.543, 5.432, 0.327]], "Te": [[9.209, 0.779, 4.633], [7.452, 2.47, 2.004], [3.434, 5.586, 5.632], [5.566, 9.343, 3.199], [10.983, 10.599, 7.204], [2.757, 5.31, 9.175], [3.028, 5.056, 1.627], [8.476, 3.975, 6.338], [9.206, 7.643, 2.472], [10.482, 6.278, 8.67], [2.072, 2.631, 6.435], [10.461, 10.479, 10.401], [1.284, 8.142, 11.26], [4.173, 1.248, 3.933], [8.106, 2.197, 9.626], [7.172, 8.233, 9.31], [10.15, 4.568, 0.855], [2.563, 8.655, 8.169], [4.815, 1.251, 11.179], [1.649, 1.367, 0.466]], "Ti": [[8.455, 10.826, 1.305], [2.441, 7.955, 3.745], [4.234, 0.477, 8.34], [0.134, 10.116, 2.357]]}}, "run_times": ["melt and quench on the learned potential PET-MAD-S 1.6 (with VASP's single points, to correct its pressure), 6 runs (97 to 100 atoms): 4,026 to 7,383 s each on 4 vCPUs (AMD EPYC, Intel Xeon).", "r²SCAN+rVV10 relaxation in VASP, 6 runs (97 to 100 atoms): 568 to 5,213 s each on 16 vCPUs (AMD EPYC, Intel Xeon).", "r²SCAN response to a field in VASP, 4 runs (97 to 100 atoms): 1,946 to 3,088 s each on 16 vCPUs (AMD EPYC, Intel Xeon).", "r²SCAN+rVV10 force constants in VASP, 4 runs (97 to 100 atoms): 596 to 931 s each on 16 vCPUs (AMD EPYC, Intel Xeon).", "r²SCAN+rVV10 elastic constants in VASP, 5 runs (97 to 100 atoms): 922 to 1,087 s each on 16 vCPUs (AMD EPYC, Intel Xeon).", "HSE06 levels in VASP, 4 runs (97 to 100 atoms): 228 to 366 s each on 16 vCPUs (AMD EPYC, Intel Xeon).", "r²SCAN optical spectrum in VASP, 4 runs (97 to 100 atoms): 632 to 1,611 s each on 16 vCPUs (AMD EPYC, Intel Xeon).", "r²SCAN+rVV10 elastic constants in VASP, with no result: 1,402 s on 16 vCPUs (AMD EPYC)."]}